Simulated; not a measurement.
{"subject": "Segregation of N to the coincidence interface of Ir(111) with two sheets of graphene", "series": ["Guests at the coincidence interface of Ir(111) with two sheets of graphene, in which the guest changes", "N at the interfaces of Ir (fcc), in which the other material or the faces that meet changes"], "method": "Plane-wave PAW r²SCAN+rVV10, at a cutoff of 570 eV, with no spin–orbit coupling, zero-point energy or entropy. The periodic cell has 142 sites and one guest for every 0.83 nm² of the interface, 9.8 Å from its images. Its size is fixed, and its second interface, whose atoms are held, is 14.4 Å away across the Ir. The learned potential PET-MAD proposed forms at the interface from 58 starts. r²SCAN+rVV10 relaxed 10 of those forms, mostly the likeliest to be lowest. The perfect crystal, in a cell of 108 sites, was searched likewise. The starts had the guest both on sites and in holes, and an atom that it replaces goes to the perfect crystal. A guest beside a vacancy wasn't tried, and a large one may lie lower there. Nor was it tried on the sites of the C or inside that, where it may lie lower. Relaxations ran to 0.015 eV/Å, looser than the program's default, on 6 k-points with a Gaussian smearing of 0.25 eV. Each energy is a single point on 36 k-points, at a smearing of 0.15 eV, with a search for lower electronic states, extrapolated to no smearing. In those the program solves a few k-points and interpolates to the rest, which isn't its default, and the search's trials take a coarser mesh. The other cells' meshes are about as dense. The other methods are such single points on r²SCAN+rVV10's lowest structures, scaled to their own volume of Ir: rev-vdW-DF2 (480 eV, lengths × 1.0068) and RPBE+D4 (480 eV, lengths × 0.9969). Neighbours are an element's atoms up to 1.25 times as far as its nearest. A segregation energy is a form's energy less that of the guest's lowest form in the perfect crystal, so a negative one means that the interface binds it. Whether the guest would dissolve or precipitate isn't tested.", "known_errors": "In our tests on 6 cases at interfaces, twice the area moved the lowest segregation energy by 0.04 eV on average (8% of the mean size, and at most 0.11 eV), and the change in the work of separation by 0.07 eV on average (8% of the mean size, and at most 0.18 eV). Harder searches on other potentials found a form over 0.05 eV lower, in the bulk or at the interface, in none of 20 random cases, and on the faces in 4 of 20. None of those tests had a compound wire or SiO2. ", "lab_check": "Too few measurements could be compared to pass or fail our segregation energies at interfaces. Against the only one, a loosely measured enthalpy at Al's interface with Al₂O₃, r²SCAN bound the guest too weakly, by 57% of the measured size.", "clean_interface": {"method": "r²SCAN+rVV10", "surface_cells_of_wire_and_partner": [13, 16], "angle_between_their_shortest_lattice_vectors_deg": 13.9, "wire_strain_percent": 0, "partner_principal_strains_percent": [-0.5, -0.5], "wire_thickness_A": 14.4, "partner_thickness_A": 6.8, "wire_atoms_in_a_full_layer": 13, "wire_atoms_added_at_the_interface": 0, "wires_outer_layers": [{"atoms": 13, "spacing_from_the_partners_first_layer_A": 3.46}], "pairs_across_the_interface": {"Ir-C": {"shortest_A": 3.44}}, "work_of_separation_J_m2": 0.58, "work_of_parting_one_layer_within_the_wire_J_m2": 6.01, "found_by": "learned potentials' searches over translations and the number of the wire's atoms, with the lowest forms relaxed in r²SCAN+rVV10. The orientation and termination were chosen, and the interface was kept sharp."}, "in_the_perfect_crystal": [{"form": "interstitial", "r²SCAN+rVV10": {"nearest_site_of_the_clean_cell_A": 1.66, "guest_to_neighbours_A": {"Ir": [1.9, 1.9, 1.9, 1.9]}, "guest_Voronoi_volume_A3": 10.2, "largest_move_of_the_host_A": 0.24, "guest_Bader_charge_e": -0.93, "guest_Hirshfeld_moment_muB": 0.0}, "rev-vdW-DF2": {"guest_Hirshfeld_moment_muB": 0.0}, "RPBE+D4": {"guest_Hirshfeld_moment_muB": 0.0}}, {"form": "in place of Ir", "r²SCAN+rVV10": {"site_without_the_guest": {"neighbours": "12 Ir at a mean 2.71 Å", "Voronoi_volume_A3": 14.1}, "guest_off_that_site_A": 1.04, "guest_to_neighbours_A": {"Ir": [1.96, 1.96, 1.96]}, "guest_Voronoi_volume_A3": 13.1, "largest_move_of_the_host_A": 0.06, "guest_Bader_charge_e": -0.76, "guest_Hirshfeld_moment_muB": 0.0, "above_the_lowest_eV": 0.97}}], "at_the_interface": [{"form": "interstitial, 0.7 Å from the plane", "such_places_per_nm2": 3.63, "r²SCAN+rVV10": {"nearest_site_of_the_clean_cell_A": 1.87, "guest_to_neighbours_A": {"Ir": [1.93, 1.93, 1.93], "C": [2.59, 2.81, 2.97, 2.99]}, "guest_Voronoi_volume_A3": 13.4, "largest_move_of_the_host_A": 0.18, "guest_Bader_charge_e": -0.82, "guest_Hirshfeld_moment_muB": 0.0, "segregation_energy_eV": -3.04}, "rev-vdW-DF2": {"guest_Hirshfeld_moment_muB": 0.0}, "RPBE+D4": {"guest_Hirshfeld_moment_muB": 0.0}}, {"form": "interstitial, 0.7 Å from the plane", "such_places_per_nm2": 3.63, "r²SCAN+rVV10": {"nearest_site_of_the_clean_cell_A": 1.87, "guest_to_neighbours_A": {"Ir": [1.93, 1.93, 1.93], "C": [2.66, 2.78, 2.9, 3.11, 3.22, 3.25]}, "guest_Voronoi_volume_A3": 13.3, "largest_move_of_the_host_A": 0.19, "guest_Bader_charge_e": -0.83, "guest_Hirshfeld_moment_muB": 0.0, "segregation_energy_eV": -3.0}}, {"form": "interstitial, 0.7 Å from the plane", "such_places_per_nm2": 3.63, "r²SCAN+rVV10": {"nearest_site_of_the_clean_cell_A": 1.87, "guest_to_neighbours_A": {"Ir": [1.93, 1.93, 1.93]}, "guest_Voronoi_volume_A3": 13.3, "largest_move_of_the_host_A": 0.17, "guest_Bader_charge_e": -0.83, "guest_Hirshfeld_moment_muB": 0.0, "segregation_energy_eV": -2.98}}, {"form": "interstitial, 0.7 Å from the plane", "such_places_per_nm2": 3.63, "r²SCAN+rVV10": {"nearest_site_of_the_clean_cell_A": 1.87, "guest_to_neighbours_A": {"Ir": [1.93, 1.93, 1.93], "C": [2.65, 2.72, 3.05, 3.11, 3.19, 3.25]}, "guest_Voronoi_volume_A3": 13.5, "largest_move_of_the_host_A": 0.22, "guest_Bader_charge_e": -0.83, "guest_Hirshfeld_moment_muB": 0.0, "segregation_energy_eV": -2.97}}, {"form": "interstitial, 0.7 Å from the plane", "such_places_per_nm2": 1.21, "r²SCAN+rVV10": {"nearest_site_of_the_clean_cell_A": 1.88, "guest_to_neighbours_A": {"Ir": [1.93, 1.93, 1.93]}, "guest_Voronoi_volume_A3": 13.1, "largest_move_of_the_host_A": 0.15, "guest_Bader_charge_e": -0.83, "guest_Hirshfeld_moment_muB": 0.0, "segregation_energy_eV": -2.97}}, {"form": "interstitial, 0.7 Å from the plane", "such_places_per_nm2": 1.21, "r²SCAN+rVV10": {"nearest_site_of_the_clean_cell_A": 1.87, "guest_to_neighbours_A": {"Ir": [1.92, 1.92, 1.92], "C": [2.59, 2.92, 2.93, 2.93]}, "guest_Voronoi_volume_A3": 13.2, "largest_move_of_the_host_A": 0.14, "guest_Bader_charge_e": -0.85, "guest_Hirshfeld_moment_muB": 0.0, "segregation_energy_eV": -2.95}}], "lowest_form": {"segregation_energy_eV": {"r²SCAN+rVV10": -3.04, "rev-vdW-DF2": -2.89, "RPBE+D4": -3.24}, "agreement": "The methods agree on the sign. In r²SCAN+rVV10, rev-vdW-DF2 and RPBE+D4 the interface binds the guest. They span 0.35 eV, or 11% of the largest."}, "cohesion": {"method": "The cell is parted between its two materials by 13 Å of vacuum, with a dipole correction, and relaxed. The change in the work of separation is the guest's energy on the faces less that in its lowest form at the interface (Rice and Wang's measure), so a positive one strengthens it and a negative one embrittles it. This is ideal brittle parting, with no plasticity, and it matters only as far as the guest gathers there. r²SCAN+rVV10 relaxed 3 of the potential's forms on the faces. The two materials stay joined at the cell's second interface.", "lab_check": "This sort missed its lab check, of the sign of a guest's effect on adhesion. With the guest in the lowest form that counted on either face, r²SCAN (in some cases r²SCAN+rVV10) had the right sign in 12 of 13 cases where it lowers a measured adhesion, and in 6 of 11 where it raises one (3 of 11 before we found values on oxides' faces unsound, and stopped counting them). With the guest kept on the wire's face those were 9 of 13 and 9 of 11. Most of the measurements are loose, and a bare face can be far more reactive than a real one.", "with_the_guest_on_the_face_of_the_wire": {"form": "added, 1.1 Å beyond the outermost plane of the face of Ir", "r²SCAN+rVV10": {"guest_to_neighbours_A": {"Ir": [1.94, 1.94, 1.94]}, "largest_move_of_the_host_A": 0.1, "guest_Bader_charge_e": -0.79, "guest_Hirshfeld_moment_muB": 0.0, "change_in_work_function_eV": 0.04, "segregation_energy_eV": -3.22}, "rev-vdW-DF2": {"guest_Hirshfeld_moment_muB": 0.0}, "RPBE+D4": {"guest_Hirshfeld_moment_muB": 0.0}, "change_in_work_of_separation_eV_per_guest": {"r²SCAN+rVV10": -0.18, "rev-vdW-DF2": -0.14, "RPBE+D4": -0.19}, "at_this_coverage": {"r²SCAN+rVV10": {"J_m2": -0.03, "percent_of_the_clean_work": -6.0}}, "agreement": "The methods agree on the sign. In r²SCAN+rVV10, rev-vdW-DF2 and RPBE+D4 it lowers the work of separation of the interface. They span 0.05 eV, or 26% of the largest."}, "with_the_guest_on_the_face_of_the_other_material": {"form": "added, 1.7 Å beyond the outermost plane of the face of C", "r²SCAN+rVV10": {"guest_to_neighbours_A": {"C": [1.47, 1.47]}, "largest_move_of_the_host_A": 0.44, "guest_Bader_charge_e": -0.55, "guest_Hirshfeld_moment_muB": 0.76, "change_in_work_function_eV": 0.33, "segregation_energy_eV": 1.59}, "rev-vdW-DF2": {"guest_Hirshfeld_moment_muB": 0.57}, "RPBE+D4": {"guest_Hirshfeld_moment_muB": 0.59}, "change_in_work_of_separation_eV_per_guest": {"r²SCAN+rVV10": 4.62, "rev-vdW-DF2": 4.59, "RPBE+D4": 4.57}, "at_this_coverage": {"r²SCAN+rVV10": {"J_m2": 0.89, "percent_of_the_clean_work": 154.2}}, "agreement": "The methods agree on the sign. In r²SCAN+rVV10, rev-vdW-DF2 and RPBE+D4 it raises the work of this parting, which isn't the easiest. They span 0.05 eV, or 1% of the largest."}}, "structure": {"about": "The lowest form at the interface, relaxed in r²SCAN+rVV10, in Å, from the guest outwards. The interface is normal to z.", "cell": [[9.488, 2.348, 0.0], [-6.777, 7.043, 0.0], [0.0, 0.0, 21.22]], "atoms": "N 0.00 0.00 0.00; Ir 1.43 -0.81 -1.01; Ir -1.42 -0.83 -1.02; Ir -0.01 1.65 -1.01; C -0.22 -0.14 2.58; C 0.80 0.84 2.56; C 0.12 -1.51 2.55; C -1.57 0.25 2.53; Ir 0.00 0.01 -3.28; C 2.15 0.44 2.50; Ir 0.00 -3.18 -1.07; Ir -2.76 1.59 -1.07; Ir 2.76 1.60 -1.07; C 0.46 2.20 2.50; C 1.47 -1.90 2.50; C -1.91 1.62 2.48; C 2.49 -0.93 2.48; C -0.90 -2.49 2.49; C -2.59 -0.73 2.48; C -0.90 2.59 2.47; C -2.25 -2.10 2.47; Ir 1.35 -2.33 -3.22; Ir -2.69 0.01 -3.22; Ir 1.35 2.34 -3.22; Ir -1.34 -2.34 -3.23; Ir -1.35 2.34 -3.23; Ir 2.71 0.01 -3.23; C 3.17 1.42 2.44; Ir -4.06 -0.78 -1.05; Ir 2.72 -3.13 -1.05; Ir -2.71 -3.13 -1.05; C 1.48 3.18 2.45; Ir 1.35 3.92 -1.05; Ir 4.08 -0.77 -1.05; Ir -1.36 3.92 -1.05; C 1.81 -3.27 2.45; C -3.27 2.01 2.43; C -0.56 -3.86 2.45; C -3.95 -0.34 2.43; C 2.83 2.79 2.43; C 3.85 -1.32 2.43; C -1.24 3.96 2.42; C -4.28 1.03 2.42; C 4.52 1.03 2.42; C 1.14 4.55 2.43; C 4.86 -0.34 2.42; C -3.61 3.38 2.43; C 4.19 -2.69 2.42; Ir 0.01 -1.57 -5.43; Ir -1.36 0.79 -5.43; Ir 1.37 0.79 -5.43; Ir 4.07 -2.34 -3.23; Ir -4.06 2.36 -3.24; Ir -5.42 1.57 -1.06; C 0.69 0.79 5.75; C 1.02 -0.58 5.76; C -0.67 1.18 5.75; C 0.01 -1.56 5.77; C -1.69 0.20 5.75; C -1.35 -1.16 5.76; C 1.70 1.77 5.73; Ir -2.71 -1.56 -5.43; Ir 2.72 -1.56 -5.43; Ir 0.00 3.14 -5.43; C 2.38 -0.97 5.75; C -5.64 1.42 2.41; Ir -5.41 0.00 -3.24; Ir 5.43 0.01 -3.23; C -1.01 2.55 5.75; C 0.35 -2.93 5.76; C -3.04 0.60 5.73; C -2.37 -2.14 5.75; C 3.06 1.38 5.71; C 3.40 0.01 5.73; C 1.36 3.14 5.73; C 6.22 -0.73 2.43; C 0.01 3.53 5.75; C 2.72 -2.34 5.75; Ir 1.36 -3.91 -5.42; Ir -4.07 0.79 -5.43; Ir -1.35 -3.91 -5.43; Ir 2.72 3.14 -5.42; Ir -2.71 3.14 -5.43; Ir 4.08 0.79 -5.43; C 1.70 -3.32 5.75; C -2.37 2.94 5.75; C -3.38 1.97 5.73; C -0.67 -3.90 5.75; C -4.06 -0.38 5.71; C -5.98 2.79 2.44; C -2.03 -3.51 5.75; C -3.72 -1.75 5.73; C 6.56 -2.10 2.43; C 4.75 -0.38 5.73; C 4.07 -2.73 5.75; C -4.74 2.36 5.73; Ir -1.35 -0.77 -7.65; Ir 1.36 -0.77 -7.65; Ir 0.00 1.57 -7.65; Ir 5.43 -1.56 -5.42; C -5.41 0.01 5.70; Ir 6.78 -2.35 -3.23; Ir -6.78 2.35 -3.24; C 5.09 -1.75 5.75; C -5.75 1.38 5.71; Ir 0.00 -3.12 -7.65; Ir -2.70 1.57 -7.65; Ir 2.71 1.57 -7.65; Ir -2.71 -3.12 -7.65; Ir -4.06 -0.78 -7.65; Ir 2.72 -3.12 -7.65; Ir 4.07 -0.77 -7.65; Ir -1.35 3.92 -7.65; Ir 1.36 3.92 -7.65; C 6.45 -2.14 5.75; C -7.11 1.77 5.73; Ir 0.01 -1.56 9.20; Ir -1.35 0.79 9.20; Ir 1.36 0.79 9.20; Ir -5.42 1.57 -7.65; Ir -2.71 -1.56 9.20; Ir 2.72 -1.55 9.20; Ir 0.01 3.14 9.20; Ir 0.01 0.01 -9.85; Ir -1.35 -3.90 9.20; Ir 1.37 -3.90 9.20; Ir -2.70 3.14 9.20; Ir -4.06 0.79 9.20; Ir 4.07 0.79 9.20; Ir 2.72 3.14 9.20; Ir 1.36 -2.34 -9.85; Ir -2.71 0.01 -9.85; Ir -1.35 -2.34 -9.85; Ir 1.36 2.36 -9.85; Ir 2.72 0.01 -9.85; Ir -1.35 2.36 -9.85; Ir 5.43 -1.56 9.20; Ir -4.06 2.36 -9.85; Ir 4.07 -2.34 -9.85; Ir -5.42 0.01 -9.85; Ir 5.43 0.01 -9.85; Ir -6.77 2.36 -9.85; Ir 6.78 -2.34 -9.85"}, "run_times": ["r²SCAN+rVV10 stresses of the perfect crystal, for its lattice, in the DFT code (1 atoms): 8 s on 16 vCPUs (AMD EPYC).", "relaxations with the learned potential PET-MAD, which propose the guest's sites, 3 runs (108 to 142 atoms): 59 to 386 s each on 16 vCPUs (AMD EPYC).", "r²SCAN+rVV10 relaxation, 15 runs (108 to 143 atoms): 337 to 2,176 s each on 8 vCPUs (AMD EPYC, Intel Xeon).", "r²SCAN+rVV10 single point, with a search for lower electronic states, in the DFT code, 4 runs (108 to 142 atoms): 497 to 1,037 s each on 16 vCPUs (AMD EPYC, Intel Xeon).", "rev-vdW-DF2 stresses of the perfect crystal, for its lattice, in the DFT code (1 atoms): 9 s on 16 vCPUs (AMD EPYC).", "rev-vdW-DF2 single point, with a search for lower electronic states, in the DFT code (109 atoms): 188 s on 16 vCPUs (AMD EPYC).", "rev-vdW-DF2 single point, with a search for lower electronic states, in the DFT code, 6 runs (108 to 143 atoms): 21 to 37 s each on one H200.", "RPBE+D4 stresses of the perfect crystal, for its lattice, in the DFT code (1 atoms): 8 s on 16 vCPUs (AMD EPYC).", "RPBE+D4 single point, with a search for lower electronic states, in the DFT code (109 atoms): 152 s on 16 vCPUs (Intel Xeon).", "RPBE+D4 single point, with a search for lower electronic states, in the DFT code, 6 runs (108 to 143 atoms): 19 to 26 s each on one H200.", "r²SCAN+rVV10 single point, with a search for lower electronic states, in the DFT code, 11 runs (142 to 143 atoms): 39 to 77 s each on one H200.", "r²SCAN+rVV10 relaxation, 7 runs (142 to 143 atoms): 21 to 49 s each on one H200."]}